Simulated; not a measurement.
{"property": "binding energies and charge levels of a defect pair", "host": "wurtzite BeO", "formula": "BeO", "space_group": "P6_3mc", "defect": "B on a site of Be next to Li on a site of Be", "symbol": "B_Be–Li_Be", "method": "The defects' values and the gaps are calculated by DFT, and not measured. The main ones are the hybrid HSE06's, with PBE0's and r²SCAN's beside them where those were obtained. The program is the DFT code, a plane-wave PAW code, at 420 eV, with one mean-value k-point in each supercell. In every functional the cell is held at r²SCAN's lattice, and the host's sites and the distances between them are r²SCAN's. At each charge r²SCAN relaxed many starts in the small cell (sites, bonds made or broken, spins and random moves), and the best of those in the main cell. HSE06 then relaxed the best few at the charges that might be stable, with further starts where a carrier might settle on one atom. PBE0, whose gap is wider, relaxed HSE06's lowest states again. Charged cells have Kumagai and Oba's correction (Phys. Rev. B 89, 195205), by our own code, with the static permittivity. Band edges are the perfect crystal's in the same functional, a hybrid's from a coarse mesh plus r²SCAN's change to a fine one, and they aren't shifted to the measured gap. As a check of the size, r²SCAN's lowest structures were relaxed again in the large cell. There is no spin–orbit coupling, dispersion term or vibrational energy. Each run's spin is collinear and fixed. Open shells with no net spin were tried only on dangling bonds in a covalent crystal, or where some moments had turned over by themselves. Holes on separate anions were mostly tried only with parallel spins, so their net spin is undecided.", "known_error": "Against 60 measured levels of pairs, most of them in Si and none a deep one in an oxide, this method's HSE06 missed by 0.09 eV on average and by at most 0.42, so close levels or spins may be in the wrong order, and 14 of the 60 came out metastable or at or beyond a band's edge. Against 18 measured binding energies HSE06 missed by 0.21 eV on average and by at most 0.74, nearly always binding too strongly. Other functionals' values weren't checked against measurements. Levels in wide-gap oxides and nitrides are probably less sure, since they move with the share of exact exchange. The large cell moved about 95% of r²SCAN's levels and bindings by 0.09 eV or less, though it tends to move a layered host's further. Searching 61 defects again, with three times the random moves, found a lower state in HSE06 for 5 of them, by 0.2 to 0.5 eV, and at 7 of 183 stable charges.", "definitions": "The two parts are nearest neighbours of their kinds of site, and an interstitial lies beside its partner or on an atom beside it. A binding energy is the separate parts' energy less the pair's, so it's positive where they attract. At a fixed charge the parts share it in the cheapest way that their counted states allow, which may leave a hole (h⁺) or an electron (e⁻) to the crystal. At a given Fermi level each has its own stable charge, and electrons come and go at that level. A neutral defect is the lowest of its neutral state and its charged ones with their carriers given to the crystal, at the band's edge or self-trapped. Each charge has the lowest sites, shape and spin that were found for it, so a level may join states on unlike sites. Levels are thermodynamic. Stable charges, structures and unlabelled values are HSE06's. A level at or just beyond an edge is of a localised state, and may lie inside the real gap, above all where HSE06's is too narrow. Another functional's values are for the same charges, from its own valence band, and may lie outside its own gap. They're left out where no such state was obtained in it, or its lowest isn't counted. A state isn't counted if a carrier has over 30% of its weight spread on the far half of the atoms, so shallow, hydrogen-like levels are missing, and such a donor or acceptor shows as charged across the gap. Nor is one in which the host breaks down at an extreme charge, by joining its anions with more holes than the parts bring or by further atoms leaving their sites, though most that have a milder charge's shape do count, as do most pairs with v_O at +2. Such states weren't searched in full. A state's energy is its cell's less the perfect cell's, with its electrons exchanged at the valence band's top and no reservoir for its atoms. Its nearest atoms are in Å from its middle. An atom's moment is the spin in its share of the cell, which can be a neighbour's dangling bond's. A small v is a vacancy.", "notes_with_values_in_HSE06_unless_they_name_another_method": ["Some of these results are doubtful; see the notes after them."], "band_gap_eV": {"HSE06": 9.58, "PBE0": 10.33, "r2SCAN": 8.55}, "binding_energies": {"at_fixed_charge": [{"reaction": "B_Be(+1) + Li_Be(0) → B_Be–Li_Be(+1)", "binding_eV": {"HSE06": 0.26, "PBE0": 0.26, "r2SCAN": 0.32, "r2SCAN_in_the_large_cell": 0.33}}, {"reaction": "B_Be(+1) + Li_Be(-1) → B_Be–Li_Be(0)", "binding_eV": {"HSE06": 0.83, "PBE0": 0.83, "r2SCAN": 0.84, "r2SCAN_in_the_large_cell": 0.83}}, {"reaction": "B_Be(-1) + Li_Be(-1) → B_Be–Li_Be(-2)", "binding_eV": {"HSE06": -0.21, "PBE0": -0.21, "r2SCAN": -0.21, "r2SCAN_in_the_large_cell": -0.21}}, {"reaction": "B_Be(-3) + Li_Be(-1) → B_Be–Li_Be(-4)", "binding_eV": {"HSE06": -1.41, "PBE0": -1.4, "r2SCAN": -1.38, "r2SCAN_in_the_large_cell": -1.35}}, {"reaction": "B_Be(-4) + Li_Be(-1) + e⁻ → B_Be–Li_Be(-6)", "binding_eV": {"HSE06": -1.93}}], "by_fermi_level_in_HSE06": [{"fermi_level": "the valence band's top", "reaction": "B_Be(+1) + Li_Be(+1) + e⁻ → B_Be–Li_Be(+1)", "binding_eV": {"HSE06": 0.17}}, {"fermi_level": "mid-gap", "reaction": "B_Be(+1) + Li_Be(-1) → B_Be–Li_Be(0)", "binding_eV": {"HSE06": 0.83}}, {"fermi_level": "the conduction band's bottom", "reaction": "B_Be(-4) + Li_Be(-1) + e⁻ → B_Be–Li_Be(-6)", "binding_eV": {"HSE06": -1.93}}], "between_neutral_defects_in_HSE06": {"binding_eV": {"HSE06": 8.04}, "with_their_carriers_in_the_crystal": []}, "further_apart_in_r2SCAN": {"charge": 0, "about": "Some pairings beyond nearest neighbours, on the nearest pair's kinds of site, each relaxed once at its spin, with no search. A negative energy means that it's bound more strongly.", "pairings": [{"sites_apart_Å": 3.8, "energy_above_the_nearest_pair_eV": {"r2SCAN": 0.29}}, {"sites_apart_Å": 3.8, "energy_above_the_nearest_pair_eV": {"r2SCAN": 0.31}}]}}, "stable_charges_in_HSE06": [1, 0, -2, -4, -6], "charge_transition_levels": [{"transition": "(+1/0)", "above_valence_band_eV": {"HSE06": 0.32, "PBE0": 0.7, "r2SCAN": -0.16, "r2SCAN_in_the_large_cell": -0.11}, "below_conduction_band_in_HSE06_eV": 9.26}, {"transition": "(0/-2)", "above_valence_band_eV": {"HSE06": 7.94, "PBE0": 8.33, "r2SCAN": 7.16, "r2SCAN_in_the_large_cell": 7.15}, "below_conduction_band_in_HSE06_eV": 1.64}, {"transition": "(-2/-4)", "above_valence_band_eV": {"HSE06": 9.0, "PBE0": 9.39, "r2SCAN": 8.22, "r2SCAN_in_the_large_cell": 8.21}, "below_conduction_band_in_HSE06_eV": 0.58}, {"transition": "(-4/-6)", "above_valence_band_eV": {"HSE06": 9.4, "PBE0": 9.79, "r2SCAN": 8.66, "r2SCAN_in_the_large_cell": 8.71}, "below_conduction_band_in_HSE06_eV": 0.18}], "levels_of_metastable_charges_between": [{"transition": "(0/-1)", "above_valence_band_eV": {"HSE06": 8.59, "r2SCAN": 7.7}, "below_conduction_band_in_HSE06_eV": 0.99}, {"transition": "(-1/-2)", "above_valence_band_eV": {"HSE06": 7.28, "r2SCAN": 6.62}, "below_conduction_band_in_HSE06_eV": 2.29}, {"transition": "(-2/-3)", "above_valence_band_eV": {"HSE06": 9.4, "r2SCAN": 8.56}, "below_conduction_band_in_HSE06_eV": 0.17}, {"transition": "(-3/-4)", "above_valence_band_eV": {"HSE06": 8.59, "r2SCAN": 7.88}, "below_conduction_band_in_HSE06_eV": 0.99}, {"transition": "(-5/-6)", "above_valence_band_eV": {"HSE06": 9.22, "r2SCAN": 8.57}, "below_conduction_band_in_HSE06_eV": 0.36}], "parts_alone": {"B_Be": {"stable_charges_in_HSE06": [1, -1, -3, -4], "charge_transition_levels": [{"transition": "(+1/-1)", "above_valence_band_eV": {"HSE06": 7.41, "PBE0": 7.81, "r2SCAN": 6.63, "r2SCAN_in_the_large_cell": 6.63}, "below_conduction_band_in_HSE06_eV": 2.16}, {"transition": "(-1/-3)", "above_valence_band_eV": {"HSE06": 8.4, "PBE0": 8.79, "r2SCAN": 7.63, "r2SCAN_in_the_large_cell": 7.64}, "below_conduction_band_in_HSE06_eV": 1.18}, {"transition": "(-3/-4)", "above_valence_band_eV": {"HSE06": 8.71, "PBE0": 9.09, "r2SCAN": 7.85, "r2SCAN_in_the_large_cell": 7.91}, "below_conduction_band_in_HSE06_eV": 0.87}], "levels_of_metastable_charges_between": [{"transition": "(+1/0)", "above_valence_band_eV": {"HSE06": 8.1, "r2SCAN": 7.21}, "below_conduction_band_in_HSE06_eV": 1.48}, {"transition": "(0/-1)", "above_valence_band_eV": {"HSE06": 6.73, "r2SCAN": 6.06}, "below_conduction_band_in_HSE06_eV": 2.84}, {"transition": "(-1/-2)", "above_valence_band_eV": {"HSE06": 8.83, "PBE0": 9.22, "r2SCAN": 7.96, "r2SCAN_in_the_large_cell": 7.98}, "below_conduction_band_in_HSE06_eV": 0.75}, {"transition": "(-2/-3)", "above_valence_band_eV": {"HSE06": 7.97, "PBE0": 8.36, "r2SCAN": 7.3, "r2SCAN_in_the_large_cell": 7.31}, "below_conduction_band_in_HSE06_eV": 1.61}]}, "Li_Be": {"stable_charges_in_HSE06": [1, 0, -1], "charge_transition_levels": [{"transition": "(+1/0)", "above_valence_band_eV": {"HSE06": 0.1, "PBE0": 0.47, "r2SCAN": -0.18, "r2SCAN_in_the_large_cell": -0.15}, "below_conduction_band_in_HSE06_eV": 9.48}, {"transition": "(0/-1)", "above_valence_band_eV": {"HSE06": 0.88, "PBE0": 1.26, "r2SCAN": 0.36, "r2SCAN_in_the_large_cell": 0.39}, "below_conduction_band_in_HSE06_eV": 8.69}]}}, "states": [{"method": "HSE06", "charge": 2, "stable_for_fermi_levels_eV": null, "net_spin_μB": 2, "structure": "One B lies on a 4-fold site of Be, with 4 O at 1.46 to 1.53 Å. One Li lies on a 4-fold site of Be, with 4 O at 1.74 to 2.14 Å. Those two atoms are 2.71 Å apart. Its largest moments, in μB, are 0.73 on O and 0.70 on O.", "energy_eV": {"HSE06": -172.305}, "of_which_Kumagai_Oba_correction_eV": 0.915}, {"method": "HSE06", "charge": 1, "stable_for_fermi_levels_eV": [0.0, 0.32], "net_spin_μB": 1, "structure": "One Li lies on a 4-fold site of Be, with 4 O at 1.76 to 2.01 Å. One B lies on a 4-fold site of Be, with 4 O at 1.46 to 1.52 Å. Those two atoms are 2.63 Å apart. Its largest moments, in μB, are 0.74 on O.", "energy_eV": {"HSE06": -172.683}, "of_which_Kumagai_Oba_correction_eV": 0.23, "nearest_atoms": ["Li 0.69 1.12 0.00", "B -0.69 -1.12 0.00", "O -0.79 0.23 -0.53", "O -1.91 -1.87 -0.48", "O 0.57 -1.82 -0.49", "O -0.66 -1.11 1.52", "O 2.18 0.39 -0.57", "O 0.69 1.24 1.78", "O 0.70 3.04 -0.60"]}, {"method": "HSE06", "charge": 0, "stable_for_fermi_levels_eV": [0.32, 7.94], "net_spin_μB": 0, "structure": "One Li lies on a 4-fold site of Be, with 4 O at 1.80 to 1.86 Å. One B lies on a 4-fold site of Be, with 4 O at 1.45 to 1.52 Å. Those two atoms are 2.72 Å apart.", "energy_eV": {"HSE06": -172.367}, "of_which_Kumagai_Oba_correction_eV": 0, "nearest_atoms": ["Li 0.69 1.17 0.00", "B -0.69 -1.17 0.00", "O -0.79 0.18 -0.52", "O 0.55 -1.88 -0.49", "O -1.92 -1.93 -0.48", "O -0.67 -1.17 1.52", "O 0.68 2.87 -0.57", "O 2.17 0.31 -0.57", "O 0.68 1.17 1.81"]}, {"method": "HSE06", "charge": -1, "stable_for_fermi_levels_eV": null, "net_spin_μB": 1, "structure": "One Li lies on a 4-fold site of Be, with 4 O at 1.80 to 1.85 Å. One B lies 0.67 Å from a 4-fold site of Be, with 3 O at 1.44 to 1.50 Å and 1 Be at 2.14 Å. Those two atoms are 2.42 Å apart. Its largest moments, in μB, are 0.52 on B.", "energy_eV": {"HSE06": -163.778}, "of_which_Kumagai_Oba_correction_eV": 0.24}, {"method": "HSE06", "charge": -2, "stable_for_fermi_levels_eV": [7.94, 9.0], "net_spin_μB": 0, "structure": "One Li lies on a 4-fold site of Be, with 4 O at 1.81 to 1.85 Å. One B lies 0.76 Å from a 4-fold site of Be, with 3 O at 1.49 to 1.56 Å and 2 Be at 1.84 to 1.85 Å. Those two atoms are 2.38 Å apart. Of the host's other atoms, these have drawn together: Be–Be from 2.69 to 2.05 Å.", "energy_eV": {"HSE06": -156.496}, "of_which_Kumagai_Oba_correction_eV": 0.945, "nearest_atoms": ["Li 0.68 -0.05 0.98", "B -0.68 0.05 -0.98", "O -0.82 0.80 0.30", "O 0.64 0.15 -1.76", "O -2.01 0.10 -1.80", "O 0.67 -0.02 2.78", "O 0.68 -1.79 0.48", "O 2.14 0.85 0.39", "Be -1.71 -1.47 -1.08", "Be 0.33 -1.50 -1.03"], "next_state_found": {"method": "HSE06", "higher_by_eV": {"HSE06": 0.04}, "net_spin_μB": 0, "structure": "One B lies 0.85 Å from a 4-fold site of Be, with 3 O at 1.48 to 1.54 Å and 2 Be at 1.83 Å. One Li lies on a 4-fold site of Be, with 4 O at 1.80 to 1.89 Å. Those two atoms are 3.01 Å apart. Of the host's other atoms, these have drawn together: Be–Be from 2.69 to 2.09 Å."}}, {"method": "HSE06", "charge": -3, "stable_for_fermi_levels_eV": null, "net_spin_μB": 1, "structure": "One Li lies on a 4-fold site of Be, with 4 O at 1.81 to 1.86 Å. One B lies between the sites, with 2 O at 1.43 to 1.51 Å and 3 Be at 1.81 to 1.98 Å. A 4-fold site of Be is empty, 2.59 Å from the Li and 1.02 Å from the B. Those two atoms are 2.61 Å apart. Of the host's other atoms, these have drawn together: Be–Be from 2.69 to 2.12 Å. Of the host's other atoms, these have drawn apart: O–Be from 1.64 to 2.47 Å and Be–O from 1.64 to 2.42 Å. Its largest moments, in μB, are 0.43 on B.", "energy_eV": {"HSE06": -147.093}, "of_which_Kumagai_Oba_correction_eV": 2.158}, {"method": "HSE06", "charge": -4, "stable_for_fermi_levels_eV": [9.0, 9.4], "net_spin_μB": 0, "structure": "One Li lies on a 4-fold site of Be, with 4 O at 1.76 to 1.97 Å and 1 B at 2.06 Å. One B lies 0.77 Å from a 4-fold site of Be, with 1 O at 1.42 Å, 4 Be at 2.01 to 2.06 Å and 1 Li at 2.06 Å. Those two atoms are 2.06 Å apart. Of the host's other atoms, these have drawn together: Be–Be from 2.69 to 1.98 Å and Be–Be from 2.69 to 1.98 Å. Of the host's other atoms, these have drawn apart: O–Be from 1.64 to 2.27 Å, Be–O from 1.64 to 2.55 Å, O–Be from 1.64 to 2.27 Å and O–Be from 1.64 to 2.55 Å.", "energy_eV": {"HSE06": -138.503}, "of_which_Kumagai_Oba_correction_eV": 3.637, "nearest_atoms": ["Li 0.53 -0.30 0.83", "B -0.53 0.30 -0.83", "O -1.14 0.66 0.39", "O 0.43 -0.25 2.59", "O 0.49 -1.99 0.21", "O 1.97 0.58 0.21", "Be 0.23 -1.49 -1.34", "Be 1.41 0.55 -1.34", "Be -1.73 -1.30 -1.29", "Be 0.26 2.15 -1.29", "O 1.03 -0.59 -2.31"], "next_state_found": {"method": "HSE06", "higher_by_eV": {"HSE06": 0.09}, "net_spin_μB": 0, "structure": "One B lies 0.74 Å from a 4-fold site of Be, with 2 O at 1.53 Å and 4 Be at 1.78 to 1.91 Å. One Li lies on a 4-fold site of Be, with 4 O at 1.83 to 1.87 Å. Those two atoms are 3.04 Å apart. Of the host's other atoms, these have drawn together: O–Be from 2.72 to 1.64 Å, Be–Be from 2.68 to 2.07 Å and Be–Be from 2.69 to 2.07 Å. Of the host's other atoms, these have drawn apart: Be–O from 1.65 to 2.23 Å, O–Be from 1.64 to 2.44 Å, Be–O from 1.64 to 2.39 Å and Be–O from 1.65 to 2.44 Å."}}, {"method": "HSE06", "charge": -5, "stable_for_fermi_levels_eV": null, "net_spin_μB": 1, "structure": "One B lies 0.80 Å from a 4-fold site of Be, with 1 O at 1.51 Å and 5 Be at 1.90 to 2.05 Å. One Li lies on a 4-fold site of Be, with 4 O at 1.74 to 1.82 Å. Those two atoms are 2.49 Å apart. Of the host's other atoms, these have drawn together: Be–Be from 2.69 to 1.96 Å, Be–Be from 2.69 to 1.97 Å and Be–Be from 2.69 to 2.23 Å. Of the host's other atoms, these have drawn apart: O–Be from 1.64 to 2.61 Å, O–Be from 1.64 to 2.34 Å, O–Be from 1.64 to 2.36 Å and O–Be from 1.64 to 2.62 Å. Its largest moments, in μB, are 0.54 on B.", "energy_eV": {"HSE06": -128.925}, "of_which_Kumagai_Oba_correction_eV": 5.601}, {"method": "HSE06", "charge": -6, "stable_for_fermi_levels_eV": [9.4, 9.58], "net_spin_μB": 0, "structure": "One B lies 0.79 Å from a 4-fold site of Be, with 1 O at 1.69 Å, 6 Be at 1.79 to 2.08 Å and 1 Li at 2.14 Å. One Li lies on a 4-fold site of Be, with 4 O at 1.80 to 1.82 Å, 1 B at 2.14 Å and 2 Be at 2.29 to 2.32 Å. Those two atoms are 2.14 Å apart. Of the host's other atoms, these have drawn together: Be–Be from 2.69 to 2.20 Å, O–Be from 2.72 to 1.58 Å, Be–O from 2.72 to 1.72 Å, Be–Be from 2.69 to 2.00 Å and Be–Be from 2.69 to 2.18 Å. Of the host's other atoms, these have drawn apart: O–Be from 1.64 to 2.47 Å, O–Be from 1.64 to 2.48 Å, O–Be from 1.64 to 2.76 Å, Be–O from 1.65 to 2.32 Å and Be–O from 1.65 to 2.21 Å, and 2 more pairs.", "energy_eV": {"HSE06": -119.705}, "of_which_Kumagai_Oba_correction_eV": 7.714, "nearest_atoms": ["B -0.61 0.46 -0.75", "Li 0.61 -0.46 0.75", "O -0.99 0.36 0.90", "Be -2.02 -0.37 -0.02", "O 0.52 -2.14 0.11", "O 2.08 0.43 0.17", "O 0.61 -0.45 2.57", "Be -1.86 1.86 -1.33", "Be 0.30 2.12 -1.31", "Be 0.02 -1.36 -1.27", "Be 1.33 0.40 -1.28", "Be -0.82 1.92 0.72"], "next_state_found": {"method": "HSE06", "higher_by_eV": {"HSE06": 0.34}, "net_spin_μB": 0, "structure": "One Li lies 0.46 Å from a 4-fold site of Be, with 5 O at 1.76 to 2.28 Å. One B lies 0.87 Å from a 4-fold site of Be, with 1 O at 1.57 Å and 5 Be at 1.71 to 1.91 Å. A 4-fold site of Be is empty, 2.28 Å from the Li and 5.00 Å from the B. Those two atoms are 3.35 Å apart. Of the host's other atoms, these have drawn together: Be–Be from 2.69 to 2.19 Å, Be–Be from 2.69 to 2.07 Å, Be–Be from 2.68 to 2.25 Å, Be–Be from 2.68 to 2.20 Å and O–Be from 2.72 to 1.59 Å, and 3 more pairs. Of the host's other atoms, these have drawn apart: Be–O from 1.64 to 2.47 Å, O–Be from 1.64 to 2.71 Å, Be–O from 1.64 to 2.62 Å, Be–O from 1.64 to 2.57 Å and Be–O from 1.65 to 2.80 Å."}}, {"method": "HSE06", "charge": -8, "stable_for_fermi_levels_eV": null, "net_spin_μB": 0, "structure": "One B lies 0.33 Å from a 4-fold site of Be, with 7 Be at 1.78 to 2.07 Å. One Li lies on a 4-fold site of Be, with 4 O at 1.81 to 1.88 Å and 2 Be at 2.29 to 2.35 Å. Those two atoms are 2.48 Å apart. Of the host's other atoms, these have drawn together: Be–Be from 2.68 to 2.11 Å, Be–Be from 2.68 to 2.16 Å, O–Be from 3.16 to 1.62 Å, Be–Be from 2.69 to 2.23 Å and O–Be from 2.72 to 1.50 Å, and 5 more pairs. Of the host's other atoms, these have drawn apart: Be–O from 1.64 to 2.53 Å, Be–O from 1.64 to 2.62 Å, O–Be from 1.64 to 2.56 Å, O–Be from 1.64 to 2.24 Å and O–Be from 1.64 to 2.80 Å, and 6 more pairs.", "energy_eV": {"HSE06": -99.363}, "of_which_Kumagai_Oba_correction_eV": 13.307}], "search": {"charges_tried": [-8, -7, -6, -5, -4, -3, -2, -1, 0, 1, 2], "r2SCAN_relaxations_in_the_small_cell": 596, "r2SCAN_relaxations_in_the_main_cell": 85, "HSE06_relaxations": 44}, "host_crystal": {"lattice": "relaxed in r²SCAN", "primitive_cell_Å": ["2.6903 0.0000 0.0000", "-1.3452 2.3299 0.0000", "0.0000 0.0000 4.3696"], "atoms_Å": ["Be 0.0000 1.5532 0.0005", "Be 1.3452 0.7766 2.1854", "O 0.0000 1.5532 1.6512", "O 1.3452 0.7766 3.8360"], "static_permittivity_in_r2SCAN_xx_yy_zz": [6.7, 6.7, 7.5], "supercells": {"small": {"atoms": 104, "nearest_image_Å": 9.7}, "main": {"atoms": 224, "nearest_image_Å": 12.5, "matrix": [[-3, -5, 1], [-5, -3, -1], [4, 1, -2]], "k_point": [0.105, -0.188, -0.333]}, "large": {"atoms": 456, "nearest_image_Å": 16}}}, "notes_on_the_results": {"notes_with_values_in_HSE06_unless_they_name_another_method": ["B_Be–Li_Be(-4) has more electrons than such parts usually hold, near the conduction band, so some may be the host's own.", "B_Be–Li_Be(-4) has a charge correction of 3.6 eV, so its energy is less sure.", "B_Be–Li_Be(-6) is metastable: in r²SCAN the same atoms are 0.41 eV lower as another defect, which isn't counted and wasn't itself searched. There: One O lies between the sites, with 1 B at 1.46 Å, 2 Be at 1.49 to 1.55 Å and 1 Li at 1.84 Å. One Li lies 0.38 Å from a 4-fold site of Be, with 5 O at 1.84 to 2.16 Å, 1 B at 2.18 Å and 1 Be at 2.32 Å. One Be lies between the sites, with 2 O at 1.52 to 1.66 Å, 1 B at 1.89 Å and 1 Be at 1.97 Å. One B lies on a 4-fold site of O, with 1 O at 1.46 Å, 4 Be at 1.74 to 1.89 Å and 1 Li at 2.18 Å. A 4-fold site of Be is empty, 1.26 Å from the O, 2.38 Å from the Li and 1.76 Å from the Be. A 4-fold site of Be is empty, 3.68 Å from the O, 3.58 Å from the Li and 1.14 Å from the Be. The two empty sites are 2.69 Å apart. Of the host's other atoms, these have drawn together: Be–Be from 2.68 to 2.25 Å, Be–Be from 2.68 to 2.24 Å, Be–O from 2.72 to 1.59 Å, Be–Be from 2.69 to 2.19 Å and Be–Be from 2.69 to 2.09 Å, and 1 more pairs. Of the host's other atoms, these have drawn apart: Be–O from 1.65 to 2.40 Å, O–Be from 1.64 to 2.35 Å and Be–O from 1.64 to 2.70 Å.", "B_Be–Li_Be(-6) has more electrons than such parts usually hold, near the conduction band, so some may be the host's own.", "B_Be–Li_Be(-6) has a charge correction of 7.7 eV, so its energy is less sure.", "B_Be–Li_Be(-6) fits a point charge poorly, so its correction may be off by 0.6 eV, by a rough estimate.", "B_Be(-4) is metastable: in r²SCAN the same atoms are 0.16 eV lower as another defect, which isn't counted and wasn't itself searched. There: One O lies between the sites, with 1 B at 1.43 Å and 3 Be at 1.53 to 1.72 Å. One B lies on a 4-fold site of O, with 1 O at 1.43 Å and 4 Be at 1.75 to 1.90 Å. A 4-fold site of Be is empty, 1.18 Å from the O and 1.52 Å from the B. Those two atoms are 1.43 Å apart. Of the host's other atoms, these have drawn together: Be–Be from 2.68 to 2.15 Å, O–Be from 2.72 to 1.63 Å and Be–Be from 2.68 to 2.20 Å. Of the host's other atoms, these have drawn apart: O–Be from 1.64 to 2.23 Å, Be–O from 1.65 to 2.36 Å and Be–O from 1.65 to 2.67 Å. Its largest moments, in μB, are 0.43 on B, 0.16 on Be and 0.11 on O.", "B_Be(-4) has a charge correction of 3.5 eV, so its energy is less sure.", "B_Be(-4) fits a point charge poorly, so its correction may be off by 0.2 eV, by a rough estimate.", "B_Be(-5) has a state in which atoms of the host have left their sites to take the further electrons, which isn't counted. It would lie under the more positive charges for a Fermi level above 8.62 eV."]}, "run_times": ["search of many r²SCAN relaxations, four at a time, in the small cell, 14 runs (104 atoms): 485 to 1,367 s each on 16 vCPUs (AMD EPYC).", "r²SCAN relaxation, in the main cell, 88 runs: 31 to 294 s each on 8 vCPUs (AMD EPYC, Intel Xeon).", "HSE06 band edges, in the primitive cell (4 atoms): 8 s on 32 vCPUs (AMD EPYC).", "r²SCAN band edges, in the primitive cell, 2 runs (4 atoms): 6 to 8 s each on 32 vCPUs (AMD EPYC).", "HSE06 relaxation, in the main cell, 45 runs: 5 to 18 s each on one H100.", "r²SCAN relaxation, in the large cell, 6 runs: 4 to 16 s each on one H100.", "PBE0 relaxation, in the main cell, 6 runs: 5 to 8 s each on one H100.", "PBE0 band edges, in the primitive cell (4 atoms): 6 s on 32 vCPUs (AMD EPYC)."]}